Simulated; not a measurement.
{"formula": "La4In3Sn", "space_group": "I4/mmm", "property": "plasma frequency and Fermi velocity", "method": {"name": "r²SCAN", "program": "The DFT code and BoltzTraP2 26.3.1", "known_error": "In our tests on 28 metals, its plasma frequencies missed the measured ones by 13% in the median and were mostly too high, most of all in the magnets Fe and FeSn, at 1.7 and 2.6 times the measured."}, "notes": ["BoltzTraP2 interpolated the bands from 525 irreducible k-points. The sums over the Fermi surface are at 300 K, without spin–orbit coupling. The plasma frequency is Drude's, unscreened. All electrons are taken to have one mean free path λ, which isn't calculated. Correlations that make electrons heavier are left out."], "caution": "The crystal's structure or ground state is in some doubt; see the notes after the results.", "structure": {"cell": {"a": 5.645, "c": 15.541}, "sites": [["La", "8g", 0, 0.5, 0.1247], ["In", "2a", 0, 0, 0], ["In", "4e", 0, 0, 0.2465], ["Sn", "2b", 0, 0, 0.5]], "relaxed_in": "r²SCAN", "starting_structure": "a calculated one from the Alexandria database"}, "values": {"plasma_frequency_eV": 3.18, "rms_fermi_velocity_1e5_m_per_s": 5.3, "resistivity_times_mean_free_path_1e-16_ohm_m2": 29.4, "lowest_plasma_frequency_eV": 3.14, "highest_plasma_frequency_eV": 3.2, "resistivity_times_mean_free_path_along_best_axis_1e-16_ohm_m2": 28.7, "resistivity_times_mean_free_path_along_worst_axis_1e-16_ohm_m2": 31.0}, "ground_state": {"method": "r²SCAN", "program": "dft", "energy_above_hull_meV_per_atom": 72, "magnetic_order": "none"}, "notes_on_the_results": {"notes": ["The plasma frequency is 3.20 eV in the ab plane and 3.14 along c, with a root mean square of 3.18. On their own k-mesh, these sums have 0.43 states per eV and atom at the Fermi level.", "The resistivity times λ is 28.7 × 10⁻¹⁶ Ω m² in the ab plane and 31.0 along c, with a harmonic mean of 29.4.", "The remaining notes are on the crystal's structure and ground state.", "Another structure of this formula, one built by analogy with a form of La₄Pb₃Sn, in space group Pmm2, lies 56 meV per atom below the crystal."]}, "run_times": {"this_property": ["r²SCAN single point with band energies, 2 runs (8 atoms, 200 k-points): 16 s (bands at 38 k-points) and 26 s (bands at 89 k-points) on 4 vCPUs (AMD EPYC).", "r²SCAN single point with band energies, 5 runs (8 atoms, 200 k-points): from 11 s (bands at 210 k-points) to 20 s (bands at 320 k-points) on 16 vCPUs, summing to 84 s.", "BoltzTraP2, band interpolation and Boltzmann transport, 4 runs (8 atoms): from 3 s (6 bands, 38 irreducible k-points) to 8 s (7 bands, 525 irreducible k-points) on 4 vCPUs (AMD EPYC), summing to 21 s.", "Together these used 27 vCPU-minutes."]}}